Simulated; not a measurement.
{"formula": "Sr8La3Ru3O21", "space_group": "P1", "property": "relaxed structure and formation energy", "method": {"name": "r²SCAN", "program": "dft", "known_error": "On oxides and halides in our tests, it missed measured formation enthalpies by 0.07 eV per atom and volumes by 1% on average. Its competing phases and elements may have used any of our builds. Put on one zero, their energies agreed within 0.13 meV per atom in nine of ten, but about one magnetic run in fifty ended in another state."}, "notes": ["The hull is built from a list of measured and predicted phases of these elements, in the same method. Most of those were relaxed by a learned potential and then loosely by DFT, which in a few left the potential's cell as it was.", "In our tests the cohesive energies of 22 transition metals missed by 0.4 eV per atom on average, and a compound carries its elements' errors in proportion.", "A label such as Sr1 counts that element's sites, in the structure's order.", "Our list of phases has no other structure of this formula, so none was compared.", "The relaxed crystal is itself among the listed phases, one from the Materials Project.", "Its gap is called direct or indirect in the zone of the magnetic cell, which is twice as large as the crystal's primitive cell and folds its bands.", "The calculation leaves out spin–orbit coupling, which is strong on Ru, and can change or remove the moments, and with them the order and any gap.", "r²SCAN can choose the wrong magnetic order, or give one to a crystal that really has none."], "caution": "Some of these results are doubtful; see the notes after them.", "values": {"formation_energy_eV_per_atom": -2.599, "energy_above_hull_meV_per_atom": 33, "cohesive_energy_eV_per_atom": 5.59, "band_gap_eV": 0.12, "gap_is_direct": true, "least_direct_gap_eV": 0.12, "density_g_per_cm3": 5.59, "volume_Å3_per_atom": 14.92, "magnetic_order": "antiferromagnetic", "kind_of_order_is_decided_in_this_method": true, "net_moment_μB_per_formula_unit": 0.0, "dimensions_of_bonding": 3, "is_polar": true, "nearest_neighbours_Å": {"Ru–O": 1.86, "La–O": 2.18, "Sr–O": 2.33}, "neighbours": {"Sr1": "10 O (7 at 2.39 to 2.74 and 3 at 3.09 to 3.12 Å)", "Sr2 and Sr4": "8 O at 2.35 to 2.99 Å [more O from 3.20 Å]", "Sr3": "7 O at 2.40 to 2.76 Å", "Sr5": "8 O at 2.42 to 2.75 Å", "Sr6": "10 O at 2.33 to 3.18 Å", "Sr7": "7 O at 2.41 to 3.03 Å [1 more O at 3.53 Å]", "Sr8": "9 O (7 at 2.48 to 2.67 and 2 at 3.34 to 3.39 Å), 1 Ru at 3.19 Å and 2 Sr at 3.35 and 3.38 Å", "La1": "7 O at 2.33 to 2.99 Å", "La2": "7 O at 2.34 to 2.63 Å [2 more O at 3.13 to 3.21 Å]", "La3": "9 O (1 at 2.18, 6 at 2.54 to 2.72 and 2 at 3.06 to 3.10 Å) [1 more O at 3.25 Å]", "Ru1 and Ru3": "6 O at 1.86 to 2.00 Å [RuO₆ octahedron, angles 83 to 97°]", "Ru2": "6 O at 1.94 to 2.00 Å [RuO₆ octahedron, angles 87 to 93°]", "O1 and O4": "1 Ru at 1.89 to 1.96 Å and 4 Sr at 2.48 to 2.75 Å", "O2 and O12": "1 Ru at 1.92 to 1.96 Å, 4 Sr (3 at 2.50 to 2.67 and 1 at 2.99 to 3.10 Å) and 1 La at 2.72 to 2.99 Å", "O3": "2 La at 2.33 and 2.34 Å and 2 Sr at 2.46 and 3.03 Å", "O5, O7 and O18": "1 Ru at 1.92 to 2.00 Å, 3 Sr at 2.42 to 2.74 Å and 1 La at 2.54 to 2.68 Å", "O6 and O15": "1 Ru at 1.96 to 1.98 Å, 2 La at 2.37 to 2.55 Å and 1 Sr at 2.53 to 2.65 Å", "O8": "1 Ru at 1.95 Å, 4 Sr at 2.40 to 2.94 Å and 1 La at 2.66 Å", "O9": "5 Sr (4 at 2.33 to 2.52 and 1 at 3.39 Å)", "O10 and O14": "1 Ru at 1.94 to 2.00 Å, 4 Sr (3 at 2.52 to 2.67 and 1 at 3.09 to 3.12 Å) and 1 La at 2.56 to 2.58 Å", "O11": "1 Ru at 1.95 Å, 2 La at 2.37 and 2.63 Å and 2 Sr at 2.59 and 3.18 Å", "O13, O17 and O21": "1 Ru at 1.86 to 1.94 Å, 1 La at 2.38 to 2.59 Å and 2 Sr at 2.41 to 2.68 Å", "O16": "1 La at 2.18 Å and 4 Sr (3 at 2.39 to 2.76 and 1 at 3.34 Å)", "O19": "1 Ru at 1.99 Å, 4 Sr at 2.58 to 2.68 Å and 1 La at 3.06 Å", "O20": "1 Ru at 1.90 Å, 3 Sr (1 at 2.48, 1 at 2.59 and 1 at 2.93 Å) and 1 La at 2.81 Å"}, "shortest_distances_of_other_pairs_Å": {"Sr–Ru": 3.18, "La–Ru": 3.22, "Sr–Sr": 3.29, "Sr–La": 3.61, "La–La": 3.63}, "lowest_mixture_of_other_formulas": [{"formula": "Sr4Ru2O9", "space_group": "P321", "share_of_atoms": 0.643, "formation_energy_eV_per_atom": -2.319, "structure_is_from": "the Materials Project"}, {"formula": "La2O2(O2)", "space_group": "C2/m", "share_of_atoms": 0.171, "formation_energy_eV_per_atom": -3.141, "structure_is_by_analogy": true}, {"formula": "SrO", "space_group": "Fm-3m", "share_of_atoms": 0.114, "formation_energy_eV_per_atom": -2.976, "structure_is_from": "the Materials Project"}, {"formula": "La2O3", "space_group": "P-3m1", "share_of_atoms": 0.071, "formation_energy_eV_per_atom": -3.683, "structure_is_from": "the Materials Project"}], "energy_above_that_mixture_meV_per_atom": 33}, "structure": {"cell": {"a": 5.739, "b": 6.909, "c": 14.63, "alpha": 98.82, "beta": 89.89, "gamma": 114.1}, "sites": [["Sr", "1a", 0, 0, 0], ["Sr", "1a", 0.0291, 0.0361, 0.7605], ["Sr", "1a", 0.3103, 0.5537, 0.9391], ["Sr", "1a", 0.3531, 0.6836, 0.4125], ["Sr", "1a", 0.4359, 0.8164, 0.1535], ["Sr", "1a", 0.6587, 0.3189, 0.3351], ["Sr", "1a", 0.7603, 0.4546, 0.7897], ["Sr", "1a", 0.9678, 0.8881, 0.2753], ["La", "1a", 0.1077, 0.1804, 0.53], ["La", "1a", 0.3784, 0.7146, 0.6678], ["La", "1a", 0.6818, 0.3557, 0.0803], ["Ru", "1a", 0.1737, 0.3471, 0.212], ["Ru", "1a", 0.5096, 0.0114, 0.876], ["Ru", "1a", 0.8579, 0.6735, 0.5395], ["O", "1a", 0.0595, 0.5632, 0.2541], ["O", "1a", 0.1786, 0.2811, 0.3377], ["O", "1a", 0.161, 0.3535, 0.6835], ["O", "1a", 0.1552, 0.793, 0.8584], ["O", "1a", 0.1498, 0.4174, 0.0858], ["O", "1a", 0.2196, 0.8768, 0.55], ["O", "1a", 0.2711, 0.1207, 0.1578], ["O", "1a", 0.4084, 0.2448, 0.9189], ["O", "1a", 0.4198, 0.9486, 0.3198], ["O", "1a", 0.5175, 0.9618, 0.003], ["O", "1a", 0.4913, 0.4914, 0.5267], ["O", "1a", 0.5293, 0.5397, 0.2328], ["O", "1a", 0.4882, 0.0677, 0.7512], ["O", "1a", 0.6169, 0.7759, 0.8262], ["O", "1a", 0.7742, 0.9148, 0.596], ["O", "1a", 0.743, 0.6756, 0.0554], ["O", "1a", 0.9014, 0.6497, 0.6629], ["O", "1a", 0.8241, 0.1417, 0.1902], ["O", "1a", 0.8701, 0.2293, 0.8944], ["O", "1a", 0.8361, 0.7684, 0.4259], ["O", "1a", 0.9345, 0.4409, 0.4906]], "relaxed_in": "r²SCAN", "before_relaxation": {"source": "a calculated one from the Materials Project", "space_group": "P1", "cell": {"a": 5.772, "b": 6.956, "c": 14.864, "alpha": 98.7, "beta": 90.18, "gamma": 114.4}, "sites": [["Sr", "1a", 0, 0, 0], ["Sr", "1a", 0.0183, 0.0348, 0.758], ["Sr", "1a", 0.3035, 0.5536, 0.9417], ["Sr", "1a", 0.3583, 0.7113, 0.4211], ["Sr", "1a", 0.4247, 0.823, 0.1606], ["Sr", "1a", 0.6703, 0.3417, 0.3409], ["Sr", "1a", 0.7419, 0.4562, 0.795], ["Sr", "1a", 0.9729, 0.897, 0.2803], ["La", "1a", 0.0866, 0.18, 0.53], ["La", "1a", 0.3603, 0.7105, 0.6679], ["La", "1a", 0.6858, 0.3595, 0.0861], ["Ru", "1a", 0.1719, 0.3497, 0.2105], ["Ru", "1a", 0.503, 0.0082, 0.875], ["Ru", "1a", 0.8326, 0.6723, 0.5424], ["O", "1a", 0.0204, 0.555, 0.2312], ["O", "1a", 0.144, 0.3006, 0.3354], ["O", "1a", 0.1565, 0.3491, 0.6792], ["O", "1a", 0.1575, 0.7783, 0.8414], ["O", "1a", 0.1842, 0.4108, 0.0829], ["O", "1a", 0.1856, 0.8963, 0.5748], ["O", "1a", 0.297, 0.1332, 0.1687], ["O", "1a", 0.37, 0.2277, 0.9001], ["O", "1a", 0.4197, 0.9699, 0.3267], ["O", "1a", 0.4713, 0.9607, 0.0038], ["O", "1a", 0.4848, 0.4644, 0.5102], ["O", "1a", 0.5236, 0.5623, 0.2389], ["O", "1a", 0.5278, 0.0631, 0.7497], ["O", "1a", 0.6273, 0.7831, 0.8391], ["O", "1a", 0.7064, 0.901, 0.5747], ["O", "1a", 0.752, 0.6507, 0.0343], ["O", "1a", 0.8155, 0.6448, 0.6676], ["O", "1a", 0.8301, 0.1247, 0.1768], ["O", "1a", 0.8548, 0.2325, 0.9045], ["O", "1a", 0.8623, 0.7567, 0.4215], ["O", "1a", 0.967, 0.4631, 0.5045]]}}, "notes_on_the_results": {"notes": ["DFT reaches this structure both by itself and after a learned potential has taken the relaxation's first steps. No distortion of lower symmetry was looked for, except any that an order of spins or orbitals brings, so the crystal may be unstable against one.", "The crystal's relaxation moved far from the starting structure.", "Through its 7 to 10 O, each Sr shares faces with 1 to 7 Sr, 0 to 2 La and 1 to 3 Ru, edges with 0 to 5 Sr, 0 to 3 La and 0 to 2 Ru, and corners with 2 to 7 Sr, 0 to 4 La and 0 to 3 Ru. Through its 7 O, La1 shares faces with 1 Sr and 1 Ru, edges with 4 Sr and 1 La, and corners with 4 Sr, 2 La and 3 Ru. Through its 7 O, La2 shares edges with 4 Sr, 1 La and 3 Ru, and corners with 6 Sr and 2 La. Through its 9 O, La3 shares faces with 5 Sr and 2 Ru, edges with 5 Sr and 1 Ru, and corners with 8 Sr. Through its 6 O, Ru1 shares faces with 6 Sr and 1 La, an edge with 1 La, and corners with 5 Sr and 1 La. Through its 6 O, Ru2 shares faces with 5 Sr and 1 La, edges with 1 Sr and 1 La, and corners with 5 Sr. Through its 6 O, Ru3 shares faces with 1 Sr and 1 La, edges with 3 Sr and 2 La, and corners with 2 Sr and 2 La.", "The formation energy is relative to fcc Sr (ferromagnetic in r²SCAN, unlike the real metal; the moments lower that metal by about 8 meV per Sr atom), double hcp La, hcp Ru and O₂ molecules.", "Without a U, the gap in r²SCAN of a compound with moments on an open d shell can be several times too narrow."]}, "run_times": {"relaxation_and_ground_state": ["The learned potential PET-MAD, first guess at the structure, which DFT may not use (35 atoms): 25 s on 4 vCPUs (AMD EPYC).", "r²SCAN single point, 2 runs (35 atoms, 24 k-points, spin-polarised): 75 s to 2.7 min each on 4 vCPUs.", "r²SCAN single point (35 atoms, 196 k-points, spin-polarised): 2.5 min on 16 vCPUs (AMD EPYC).", "r²SCAN relaxation, 2 runs (35 atoms, spin-polarised): 2.2 min (30 k-points, 9 steps) and 4.2 min (84 k-points, 10 steps) on 16 vCPUs (AMD EPYC).", "r²SCAN single point, 43 runs: from 32 s (35 atoms, 60 k-points, light settings) to 6.1 min (70 atoms, 120 k-points, spin-polarised) on 16 vCPUs, summing to 68 min.", "r²SCAN relaxation (70 atoms, 20 k-points, spin-polarised, 7 steps): 3.1 min on 16 vCPUs (AMD EPYC).", "r²SCAN single point with band energies, 2 runs (70 atoms, 120 k-points, spin-polarised): 12 min (bands at 67 k-points) and 15 min (bands at 111 k-points) on 16 vCPUs (AMD EPYC).", "Together these used 29 vCPU-hours."]}}